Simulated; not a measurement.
{"formula": "Sr2PtIn6", "space_group": "P-3m1", "property": "plasma frequency and Fermi velocity", "method": {"name": "r²SCAN", "program": "The DFT code and BoltzTraP2 26.3.1", "known_error": "In our tests on 28 metals, its plasma frequencies missed the measured ones by 13% in the median and were mostly too high, most of all in the magnets Fe and FeSn, at 1.7 and 2.6 times the measured."}, "notes": ["BoltzTraP2 interpolated the bands from 814 irreducible k-points. The sums over the Fermi surface are at 300 K, without spin–orbit coupling. The plasma frequency is Drude's, unscreened. All electrons are taken to have one mean free path λ, which isn't calculated. Correlations that make electrons heavier are left out."], "values": {"plasma_frequency_eV": 4.41, "rms_fermi_velocity_1e5_m_per_s": 6.5, "resistivity_times_mean_free_path_1e-16_ohm_m2": 17.4, "lowest_plasma_frequency_eV": 4.3, "highest_plasma_frequency_eV": 4.47, "resistivity_times_mean_free_path_along_best_axis_1e-16_ohm_m2": 16.7, "resistivity_times_mean_free_path_along_worst_axis_1e-16_ohm_m2": 18.7}, "structure": {"cell": {"a": 6.587, "c": 6.276}, "sites": [["Sr", "2d", "1/3", "2/3", 0.1617], ["Pt", "1a", 0, 0, 0], ["In", "6i", 0.1715, 0.8285, 0.6873]], "relaxed_in": "r²SCAN", "starting_structure": "a calculated one from the Alexandria database"}, "ground_state": {"method": "r²SCAN", "program": "dft", "energy_above_hull_meV_per_atom": 90, "magnetic_order": "none"}, "notes_on_the_results": {"notes": ["The plasma frequency is 4.47 eV in the ab plane and 4.30 along c, with a root mean square of 4.41. On their own k-mesh, these sums have 0.46 states per eV and atom at the Fermi level.", "The resistivity times λ is 16.7 × 10⁻¹⁶ Ω m² in the ab plane and 18.7 along c, with a harmonic mean of 17.4."]}, "run_times": {"this_property": ["r²SCAN single point with band energies (9 atoms, 180 k-points, bands at 51 k-points): 45 s on 4 vCPUs (Intel Xeon).", "r²SCAN single point with band energies, 6 runs (9 atoms, 180 k-points): from 13 s (bands at 119 k-points) to 48 s (bands at 320 k-points) on 16 vCPUs (Intel Xeon), summing to 2.6 min.", "BoltzTraP2, band interpolation and Boltzmann transport, 4 runs (9 atoms, 5 bands): from 6 s (51 irreducible k-points) to 9 s (814 irreducible k-points) on 4 vCPUs (Intel Xeon), summing to 28 s.", "Together these used 46 vCPU-minutes."]}}